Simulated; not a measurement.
{"material": "amorphous SiO₂/largely crystalline HfO₂ with an oxide layer of 75% Li and 25% Ba", "family": "dipole layers between amorphous silica and largely crystalline hafnia", "design": {"dopant": "Li", "codopant": "Ba", "share": 25}, "added_cations_1e14_per_cm2": {"Ba": 1.81, "Li": 5.44}, "method": "Learned potentials made this structure. NEP89 quenched the two films, and PET-MAD relaxed them, and then, with every mass set to 25 u, melted the middle of the stack at 5000 K, held it at 3200 K for 4.5 ps, cooled it to 1400 K in 9 ps and then to 100 K, and relaxed it. r²SCAN at 500 eV (PAW, Γ point, dipole correction) then relaxed it for up to 12 steps, towards 0.12 eV/Å. Atoms tagged 0 stayed where the potentials put them, and those tagged 2 moved as one body. The undoped stacks' and crystalline oxides' values were calculated beforehand in the DFT code, with the same PAW files. A threshold shift is the vacuum step of a blank, which is the same stack with a layer of HfO₂, less this stack's.", "check_against_measurements": "This method missed its check: for six elements, differences between mean shifts were 0.32 V off, where 0.25 was allowed and predicting no change gives 0.44. That supports a large change's direction, and not its size. The other quantities are unchecked. No measured shift was compared for Ba. No measured shift was compared for Li.", "limits": "There is no silicon channel, gate metal or fixed charge, and the layer was put at the interface by hand. The potentials have no explicit long-range electrostatics. PET-MAD's energies favour large dipoles more than r²SCAN's do, so it probably exaggerates differences between layers. The slab's free faces can set its gap. The melt's height is fixed by an assumed volume for each oxide, which the added thickness mostly repeats.", "note": "This is one small glass. Its step scatters from glass to glass by 0.6 to 1.2 V, depending on the layer, so only the mean of many is a prediction. A state's shares are as the DFT code divides it among the atoms, and another division would give other shares.", "zero_of_the_shifts": "The blank only adds HfO₂ to HfO₂, which should shift nothing, yet its vacuum step lies 0.26 ± 0.05 V from that of the stack with no layer, for an unknown cause. So the zero of these shifts is unsure by about that much, and those from the blank were mostly more negative than the measured ones.", "threshold_shift_of_all_cells_V": {"mean": -1.077, "standard_error": 0.077, "cells": 126, "mean_from_the_stack_with_no_layer": -0.805}, "r2SCAN": {"vacuum_step_hafnia_less_silica_eV": 0.812, "slab_gap_eV": 3.147, "highest_filled_state_shares": {"Si": 0.0, "O": 0.92, "Hf": 0.04, "Li": 0.03, "Ba": 0.01}, "lowest_empty_state_shares": {"Si": 0.32, "O": 0.66, "Hf": 0.0, "Li": 0.0, "Ba": 0.02}, "threshold_shift_V": -2.053, "largest_force_left_eV_per_angstrom": 0.091, "dopants": {"Ba": {"effective_coordination_number": 4.42, "oxygen_bond_angstrom": 2.646, "share_of_its_oxygens_on_Si": 0.64, "share_of_its_oxygens_on_Hf": 0.55}, "Li": {"effective_coordination_number": 3.24, "oxygen_bond_angstrom": 1.928, "share_of_its_oxygens_on_Si": 0.38, "share_of_its_oxygens_on_Hf": 0.69}}, "Si_O_Si_bridges": 44, "oxygens_on_one_Si": 8, "O_O_bonds": 0}, "structure_from_the_learned_potentials": {"cell_angstrom": [10.5, 10.5, 28.0], "elements": "Si Si O O O O Si Si O Si Si Si O O Si O O O O O Si Si Si O Si Si O O Si Si O Si O O O O O Si Si O O O O O O O O O O O Si O Si O O O Si O O O Si O O O O O O O O Si Si O O O O O Hf Hf Hf O O O Hf O O O O O Hf O Hf O Hf O O O O Hf O O Hf O Hf Hf Hf O O Hf Hf O Hf O O O O O Hf O O O O O Hf Hf Hf O Hf O Hf O O O O O O Hf O O O O O Hf O Hf O Li O Ba Li Li Ba Li Li O O O Li", "tags": "1110111010001000001010101001111100010000111001100100101001011110011001011121111112121222212121211222122211121122221211122121211222111122222211211111111111111", "positions_angstrom": [[0.311, 0.368, 11.027], [8.242, 0.958, 9.237], [2.129, 5.812, 9.67], [2.651, 1.291, 7.264], [1.774, 0.264, 10.274], [4.074, 8.148, 13.397], [3.538, 7.538, 12.032], [8.625, 1.405, 6.155], [6.265, 4.105, 11.005], [2.862, 2.906, 7.195], [1.826, 6.92, 8.548], [10.411, 3.842, 6.105], [1.896, 7.284, 12.175], [6.499, 3.457, 7.428], [7.624, 4.631, 7.472], [4.256, 3.054, 6.274], [7.015, 5.874, 6.648], [8.949, 10.359, 5.732], [4.55, 6.329, 11.6], [7.37, 8.236, 5.607], [0.117, 3.406, 11.662], [3.783, 0.12, 7.302], [2.463, 4.24, 10.026], [3.461, 9.398, 6.271], [8.153, 7.472, 11.621], [7.291, 8.768, 8.813], [8.755, 1.414, 7.798], [8.555, 6.237, 14.816], [0.41, 7.94, 12.319], [7.748, 3.89, 10.332], [9.064, 3.877, 11.312], [5.824, 5.362, 12.057], [2.096, 7.242, 5.402], [6.136, 8.044, 7.923], [7.091, 1.838, 5.669], [7.235, 6.178, 11.796], [9.135, 4.276, 7.018], [0.604, 6.722, 5.889], [6.324, 7.329, 6.459], [3.176, 3.6, 8.653], [0.705, 4.096, 13.006], [0.332, 9.566, 11.998], [7.58, 2.268, 9.941], [7.843, 4.937, 9.036], [9.776, 2.42, 5.523], [7.582, 8.194, 10.28], [1.542, 8.381, 9.229], [1.421, 3.504, 6.688], [3.222, 7.095, 7.724], [9.774, 7.195, 11.407], [3.409, 7.758, 6.246], [8.639, 8.682, 7.854], [8.862, 7.738, 14.419], [4.869, 7.239, 5.738], [3.566, 8.755, 10.922], [10.0, 7.893, 5.624], [8.78, 8.806, 6.205], [9.505, 0.345, 10.054], [7.026, 10.352, 9.061], [5.774, 4.761, 13.51], [1.696, 4.14, 14.404], [8.738, 8.904, 15.523], [0.949, 3.633, 10.291], [5.224, 0.85, 7.078], [3.758, 9.966, 8.763], [10.492, 7.854, 13.889], [3.413, 3.8, 11.193], [0.204, 5.249, 5.268], [0.657, 6.54, 7.506], [2.628, 9.436, 9.809], [5.748, 2.313, 6.556], [0.145, 1.738, 11.91], [3.045, 1.208, 17.67], [5.549, 3.933, 16.667], [7.729, 2.574, 22.726], [5.651, 2.608, 19.03], [10.118, 7.863, 18.629], [4.822, 4.416, 18.407], [5.09, 7.786, 18.548], [3.718, 9.309, 18.271], [6.101, 9.643, 19.068], [2.479, 6.078, 22.72], [9.685, 0.767, 18.533], [10.17, 2.576, 22.669], [1.555, 5.58, 15.25], [7.731, 6.072, 22.721], [2.472, 9.577, 22.724], [10.124, 7.829, 20.712], [8.875, 7.825, 22.299], [8.817, 9.378, 18.37], [6.288, 9.573, 21.199], [0.566, 0.743, 16.983], [8.876, 0.822, 22.301], [3.789, 6.405, 17.735], [7.401, 4.32, 20.909], [8.082, 4.474, 17.273], [3.242, 3.907, 14.242], [3.622, 0.824, 22.299], [4.874, 0.823, 20.714], [7.404, 0.821, 20.913], [1.585, 2.595, 17.264], [4.875, 7.822, 20.712], [3.622, 7.826, 22.296], [3.625, 4.325, 22.301], [7.273, 2.667, 16.876], [1.094, 7.839, 17.034], [0.333, 4.389, 17.246], [1.039, 6.078, 21.193], [7.235, 9.652, 16.758], [8.92, 6.331, 18.695], [6.289, 6.072, 21.198], [7.402, 7.825, 20.911], [4.874, 4.324, 20.716], [10.126, 0.824, 20.713], [0.838, 9.629, 19.072], [10.171, 6.077, 22.666], [1.876, 5.849, 17.33], [2.73, 9.686, 15.436], [6.454, 7.827, 17.169], [2.152, 7.829, 20.905], [2.154, 0.828, 20.908], [5.999, 5.972, 19.087], [6.288, 2.57, 21.199], [4.393, 9.877, 14.316], [1.036, 9.578, 21.194], [0.635, 2.474, 19.035], [4.816, 0.719, 18.578], [10.166, 9.578, 22.668], [1.039, 2.577, 21.196], [2.477, 2.577, 22.725], [5.951, 0.888, 17.004], [4.454, 0.918, 13.141], [8.037, 2.947, 15.102], [8.459, 0.866, 16.828], [4.913, 9.573, 22.666], [8.876, 4.322, 22.296], [4.919, 2.573, 22.673], [4.921, 6.077, 22.672], [7.724, 9.574, 22.732], [2.153, 4.327, 20.909], [0.992, 6.178, 19.102], [9.474, 4.344, 18.688], [10.125, 4.323, 20.711], [2.05, 9.789, 17.298], [6.126, 9.668, 15.089], [1.479, 7.563, 15.027], [1.081, 2.879, 15.283], [4.739, 1.774, 10.797], [7.414, 6.206, 17.554], [4.426, 2.703, 13.763], [9.696, 1.045, 14.619], [7.459, 4.663, 14.35], [4.713, 4.75, 15.045], [2.891, 4.043, 17.84], [8.102, 8.294, 13.018], [8.548, 2.477, 18.72], [9.352, 4.8, 15.81]]}, "structure_after_r2SCAN": {"cell_angstrom": [10.5, 10.5, 28.0], "elements": "Si Si O O O O Si Si O Si Si Si O O Si O O O O O Si Si Si O Si Si O O Si Si O Si O O O O O Si Si O O O O O O O O O O O Si O Si O O O Si O O O Si O O O O O O O O Si Si O O O O O Hf Hf Hf O O O Hf O O O O O Hf O Hf O Hf O O O O Hf O O Hf O Hf Hf Hf O O Hf Hf O Hf O O O O O Hf O O O O O Hf Hf Hf O Hf O Hf O O O O O O Hf O O O O O Hf O Hf O Li O Ba Li Li Ba Li Li O O O Li", "tags": "1110111010001000001010101001111100010000111001100100101001011110011001011121111112121222212121211222122211121122221211122121211222111122222211211111111111111", "positions_angstrom": [[0.272, 0.435, 11.025], [8.2, 0.991, 9.236], [2.128, 5.81, 9.665], [2.651, 1.291, 7.264], [1.693, 0.311, 10.19], [3.924, 8.33, 13.415], [3.39, 7.642, 12.091], [8.625, 1.405, 6.155], [6.138, 4.185, 10.919], [2.862, 2.906, 7.195], [1.826, 6.92, 8.548], [10.411, 3.842, 6.105], [1.746, 7.378, 12.241], [6.499, 3.457, 7.428], [7.624, 4.631, 7.472], [4.256, 3.054, 6.274], [7.015, 5.874, 6.648], [8.949, 10.359, 5.732], [4.38, 6.427, 11.598], [7.37, 8.236, 5.607], [0.012, 3.475, 11.592], [3.783, 0.12, 7.302], [2.41, 4.222, 10.018], [3.461, 9.398, 6.271], [8.018, 7.514, 11.663], [7.291, 8.768, 8.813], [8.755, 1.414, 7.798], [8.263, 6.408, 14.74], [0.254, 8.025, 12.385], [7.629, 3.908, 10.312], [8.944, 3.864, 11.262], [5.649, 5.423, 12.002], [2.096, 7.242, 5.402], [6.136, 8.044, 7.923], [7.091, 1.838, 5.669], [7.08, 6.23, 11.84], [9.135, 4.276, 7.018], [0.604, 6.722, 5.889], [6.324, 7.329, 6.459], [3.176, 3.6, 8.653], [0.489, 4.309, 12.872], [0.267, 9.626, 11.96], [7.463, 2.287, 9.893], [7.843, 4.937, 9.036], [9.776, 2.42, 5.523], [7.514, 8.173, 10.264], [1.515, 8.399, 9.164], [1.421, 3.504, 6.688], [3.222, 7.095, 7.724], [9.638, 7.236, 11.484], [3.409, 7.758, 6.246], [8.639, 8.682, 7.854], [8.598, 7.919, 14.425], [4.869, 7.239, 5.738], [3.442, 8.817, 10.932], [10.0, 7.893, 5.624], [8.78, 8.806, 6.205], [9.446, 0.414, 10.077], [7.026, 10.352, 9.061], [5.477, 4.756, 13.405], [1.323, 4.367, 14.357], [8.366, 9.052, 15.537], [0.868, 3.672, 10.22], [5.224, 0.85, 7.078], [3.758, 9.966, 8.763], [10.251, 8.06, 13.928], [3.324, 3.724, 11.198], [0.204, 5.249, 5.268], [0.657, 6.54, 7.506], [2.558, 9.474, 9.781], [5.748, 2.313, 6.556], [0.125, 1.821, 11.881], [2.541, 1.445, 17.537], [5.06, 4.152, 16.614], [7.157, 2.826, 22.612], [5.14, 2.848, 18.924], [9.591, 8.132, 18.504], [4.292, 4.671, 18.318], [4.539, 8.039, 18.437], [3.168, 9.573, 18.246], [5.581, 9.883, 18.935], [1.907, 6.33, 22.605], [9.189, 1.03, 18.436], [9.598, 2.829, 22.555], [1.172, 5.805, 15.17], [7.159, 6.324, 22.607], [1.9, 9.83, 22.609], [9.552, 8.081, 20.598], [8.303, 8.078, 22.184], [8.289, 9.643, 18.288], [5.716, 9.826, 21.084], [0.063, 0.984, 16.846], [8.304, 1.075, 22.187], [3.236, 6.652, 17.676], [6.83, 4.572, 20.795], [7.546, 4.757, 17.17], [2.854, 4.089, 14.187], [3.05, 1.077, 22.185], [4.303, 1.076, 20.6], [6.832, 1.073, 20.798], [1.085, 2.83, 17.169], [4.303, 8.075, 20.598], [3.051, 8.078, 22.182], [3.053, 4.578, 22.186], [6.79, 2.912, 16.822], [0.624, 8.087, 16.952], [-0.194, 4.611, 17.118], [0.467, 6.33, 21.078], [6.748, 9.889, 16.69], [8.348, 6.646, 18.546], [5.717, 6.324, 21.083], [6.831, 8.077, 20.796], [4.303, 4.576, 20.602], [9.554, 1.077, 20.599], [0.302, 9.898, 18.948], [9.6, 6.33, 22.552], [1.352, 6.079, 17.238], [2.382, 9.802, 15.381], [5.83, 8.104, 16.972], [1.581, 8.081, 20.79], [1.582, 1.08, 20.793], [5.467, 6.24, 18.964], [5.716, 2.823, 21.085], [4.069, 10.131, 14.266], [0.464, 9.83, 21.079], [0.143, 2.684, 18.926], [4.295, 0.965, 18.469], [9.595, 9.83, 22.554], [0.467, 2.829, 21.081], [1.906, 2.83, 22.61], [5.422, 1.097, 16.882], [4.006, 1.051, 12.938], [7.653, 3.204, 15.073], [7.951, 1.104, 16.743], [4.342, 9.826, 22.552], [8.304, 4.574, 22.182], [4.348, 2.826, 22.558], [4.349, 6.33, 22.558], [7.152, 9.826, 22.617], [1.582, 4.579, 20.795], [0.38, 6.38, 18.981], [8.951, 4.677, 18.568], [9.553, 4.575, 20.596], [1.557, 10.041, 17.203], [5.883, 10.054, 14.864], [1.283, 7.937, 15.049], [0.625, 3.121, 15.17], [4.74, 1.648, 10.718], [6.845, 6.477, 17.427], [3.682, 3.111, 13.018], [9.179, 1.265, 14.559], [7.071, 4.902, 14.37], [4.388, 4.67, 14.936], [2.369, 4.282, 17.75], [7.898, 8.452, 12.972], [8.065, 2.762, 18.594], [8.894, 4.871, 15.717]]}, "run_times": ["melt and quench of 2 cells with the learned potential PET-MAD, 64 runs (157 atoms): 1,957 to 4,808 s each on 4 vCPUs (AMD EPYC, Intel Xeon).", "r²SCAN relaxation, 126 runs (157 atoms): 85 to 944 s each on 16 vCPUs (AMD EPYC, Intel Xeon).", "HSE06 single point, 4 runs (157 atoms): 383 to 562 s each on 16 vCPUs (AMD EPYC)."]}